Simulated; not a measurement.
{"formula": "Na3Mg2TcO6", "space_group": "C2/m", "property": "electric field gradients and quadrupole couplings", "method": {"name": "r²SCAN", "program": "dft", "known_error": "In our tests on 74 crystals, none a known magnet or with a U, 83 quadrupole couplings lay typically 10% from the measured ones, but small ones can be far off, and in four salts with nearly degenerate d orbitals Fe's Mössbauer splittings were mostly 1.6 to 3 times too large."}, "notes": ["The gradients are for atoms at rest. Vzz is the tensor's principal value of largest size. A coupling is the size of eQVzz/h, for the isotope's tabulated quadrupole moment Q (Stone, IAEA, INDC(NDS)-0833, 2021). A site's number counts its element's sites in the structure's order.", "The remaining notes are on the crystal's structure and ground state.", "r²SCAN can choose the wrong magnetic order, or give one to a crystal that really has none."], "caution": "The crystal's structure or ground state is in some doubt; see the notes after the results.", "structure": {"cell": {"a": 5.257, "b": 9.167, "c": 5.605, "beta": 108.27}, "sites": [["Na", "2a", 0, 0, 0], ["Na", "4g", 0, 0.3292, 0], ["Mg", "4h", 0, 0.1681, 0.5], ["Tc", "2d", 0, 0.5, 0.5], ["O", "4i", 0.2543, 0, 0.7003], ["O", "8j", 0.2265, 0.3411, 0.7042]], "relaxed_in": "r²SCAN", "starting_structure": "a calculated one from the Alexandria database"}, "values": {"sites": {"Na1": {"Vzz_1e21_V_per_m2": -1.48, "asymmetry": 0.62, "Vzz_axis": "at 29° to its shortest bond (to O)", "isotope": "23Na", "quadrupole_coupling_size_MHz": 3.72, "highest_NQR_line_MHz": 1.98}, "Na2": {"Vzz_1e21_V_per_m2": -1.17, "asymmetry": 0.26, "Vzz_axis": "at 33° to its shortest bond (to O)", "isotope": "23Na", "quadrupole_coupling_size_MHz": 2.93, "highest_NQR_line_MHz": 1.48}, "Mg": {"Vzz_1e21_V_per_m2": 0.6, "asymmetry": 0.33, "isotope": "25Mg", "quadrupole_coupling_size_MHz": 2.87, "highest_NQR_line_MHz": 0.844}, "Tc": {"Vzz_1e21_V_per_m2": -10.3, "asymmetry": 0.34, "isotope": "99Tc", "quadrupole_coupling_size_MHz": 32.2, "highest_NQR_line_MHz": 5.32}, "O1": {"Vzz_1e21_V_per_m2": -3.6, "asymmetry": 0.65, "isotope": "17O", "quadrupole_coupling_size_MHz": 2.23, "highest_NQR_line_MHz": 0.625}, "O2": {"Vzz_1e21_V_per_m2": 5.34, "asymmetry": 0.07, "isotope": "17O", "quadrupole_coupling_size_MHz": 3.31, "highest_NQR_line_MHz": 0.991}}}, "ground_state": {"method": "r²SCAN", "program": "dft", "energy_above_hull_meV_per_atom": 1, "magnetic_order": "ferromagnetic"}, "notes_on_the_results": {"notes": ["The gradients are those of the magnetic state, whose order, uneven filling of the orbitals or slight distortion can give a site a gradient or an asymmetry that the structure's symmetry forbids. Where it makes a site's atoms differ, the largest is given. Vzz runs from −3.61 to +5.34 at O2. An NQR line leaves out the hyperfine field of that order, which would split it.", "The remaining notes are on the crystal's structure and ground state.", "A distortion to a lower symmetry strains the crystal by up to 0.6% and shifts atoms by up to 0.03 Å, which is averaged out in the structure that is given.", "Without a U, the gap in r²SCAN of a compound with moments on an open d shell can be several times too narrow."]}, "run_times": {"this_property": ["r²SCAN single point with electric field gradients (24 atoms, 168 k-points, spin-polarised): 34 s on 16 vCPUs (AMD EPYC)."]}}